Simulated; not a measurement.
{"material": "amorphous Nb₂₅Zr₂₃Te₅₂ oxide", "family": "optical oxide films and glasses", "design": {"base": "Te", "second": "Zr", "second_percent": 23, "third": "Nb", "third_percent": 25, "fourth": null, "fourth_percent": 0}, "nominal_atomic_percent": {"Nb": 8.0, "O": 68.0, "Te": 16.64, "Zr": 7.36}, "method": "One cell of this glass, which learned potentials quenched from the melt and DFT then relaxed. One cell's values scatter about the glass's. Springs kept the hot anions from pairing. So fast a quench leaves more disorder than a real glass has, and the composition may really crystallise or unmix. VASP then calculated the cells in r²SCAN+rVV10 at one k-point, without spin. A cell counts as relaxed if no force is over 0.15 eV/Å. A learned potential proposes how the ions follow a strain or a field, and directions in which it slides are pinned. That can leave one cell's modulus a fifth too high. The moduli are Voigt's averages, an upper bound. Neighbours are counted within 1.32 times the cation's usual distance to its three nearest anions, and their means are over the cations. The mean bond length averages each kind of bond's median. The formation energy is from the elements' crystals and molecules, whose runs had their own cutoff and k-meshes, with no correction. The electrons' responses are plain r²SCAN's. The spectrum is of independent electrons on a finer mesh, with the empty bands raised by HSE06's shift. Tauc's line is fitted where α is 30,000 to 200,000 per cm, and no gap is given where it ends well below the cells' lowest transitions. The index is at 633 nm, from ε∞ in a finite field, with that spectrum's dispersion.", "check_against_measurements": {"summary": "Against measurements on dense films and bulk glasses of oxides and oxynitrides, this method's mean error, and its root-mean-square error in a change, were: density 1% low and 5% (45 cases); Young's modulus 18% low and 21% (29 cases); index 1% high and 3% (34 cases); dielectric constant κ 3% low and 37% (76 cases); Tauc gap 13% low and 23% (31 cases, and 1 with no value). Over amorphous materials of all sorts, they were 1% high and 2% for 50 bond lengths, and 1% high and 13% for 53 coordination numbers. No formation energy or thermal conductivity was compared.", "properties": {"density": {"bar": "met", "least_change_taken_as_resolved": "12%"}, "Young's modulus": {"bar": "missed, with an error in a change of 21% (23% among films), against a bar of 11% and 64% for predicting no change", "least_change_taken_as_resolved": "26%"}, "refractive index": {"bar": "missed, with an error in a change of 4.1% among films, against a bar of 3.5% and 19% for predicting no change", "least_change_taken_as_resolved": "7%"}, "dielectric constant κ": {"bar": "missed, with an error in a change of 37% (45% among films), against a bar of 15% and 90% for predicting no change", "least_change_taken_as_resolved": "57%"}, "Tauc gap": {"bar": "missed, with an error in a change of 23%, against a bar of 9% and 39% for predicting no change", "least_change_taken_as_resolved": "26%"}, "mean bond length": {"bar": "missed, with an error in a change of 2.7% among films, against a bar of 2% and 22% for predicting no change", "least_change_taken_as_resolved": "4%"}, "mean coordination number": {"bar": "missed, with an error in a change of 13% (15% among films), against a bar of 10% and 69% for predicting no change", "least_change_taken_as_resolved": "17%"}}}, "atoms_in_the_cell": {"Nb": 8, "O": 68, "Te": 17, "Zr": 7}, "density_g_per_cm3": 5.105, "youngs_modulus_gpa": 51.17, "mean_coordination": 4.969, "mean_bond_length_angstrom": 2.011, "formation_energy_ev_per_atom": -2.124, "bulk_modulus_gpa": 45.834, "shear_modulus_gpa": 19.472, "failures": [], "structure_from_the_learned_potential": {"cubic_cell_side_angstrom": 11.4, "positions_angstrom": {"Nb": [[0.347, 0.08, 10.992], [9.031, 10.374, 9.369], [3.177, 1.355, 6.013], [9.364, 0.993, 5.258], [3.17, 5.342, 1.881], [0.164, 3.612, 0.604], [5.461, 1.801, 10.299], [9.229, 3.845, 3.657]], "O": [[7.619, 0.069, 5.279], [2.07, 10.308, 10.94], [2.351, 1.337, 4.044], [10.202, 8.109, 1.835], [5.053, 8.216, 2.055], [5.002, 3.642, 10.406], [5.049, 5.164, 1.485], [1.016, 11.255, 1.516], [8.421, 4.51, 5.225], [1.907, 9.459, 8.161], [1.417, 2.482, 6.554], [6.708, 6.54, 3.305], [2.199, 4.313, 0.678], [0.96, 7.4, 6.619], [8.842, 1.782, 6.853], [3.741, 7.305, 5.933], [3.933, 10.895, 3.101], [1.821, 4.843, 5.406], [8.968, 8.646, 4.374], [3.129, 1.226, 7.833], [7.321, 7.419, 7.993], [7.033, 11.185, 2.491], [6.347, 6.239, 10.381], [10.643, 11.171, 5.435], [10.447, 1.171, 0.765], [7.659, 9.0, 10.146], [8.734, 1.956, 3.649], [5.756, 11.107, 10.031], [3.001, 6.928, 0.651], [9.868, 9.26, 8.295], [7.843, 11.209, 8.257], [5.725, 1.297, 0.845], [7.47, 2.096, 10.682], [10.649, 10.085, 10.766], [5.844, 1.925, 8.489], [7.234, 3.812, 2.693], [6.123, 6.615, 5.914], [9.976, 3.578, 10.81], [1.542, 6.09, 2.796], [3.585, 1.211, 10.325], [10.062, 0.799, 9.644], [3.929, 3.053, 5.682], [6.577, 2.782, 5.728], [0.161, 7.708, 4.25], [2.691, 4.1, 8.992], [11.082, 3.032, 8.397], [3.027, 6.958, 8.577], [3.39, 3.655, 3.006], [10.412, 3.274, 2.122], [8.092, 11.053, 0.093], [2.947, 8.531, 3.897], [9.047, 5.52, 2.56], [10.85, 4.987, 4.207], [11.282, 5.451, 0.759], [9.87, 10.756, 2.775], [5.125, 1.853, 3.52], [8.294, 5.085, 8.365], [9.653, 6.923, 6.259], [4.991, 5.423, 8.036], [5.754, 9.337, 4.699], [1.245, 2.41, 1.988], [10.634, 2.667, 4.893], [4.498, 8.927, 10.829], [2.667, 10.81, 5.714], [0.902, 2.293, 10.714], [1.261, 0.357, 9.165], [3.786, 6.07, 3.693], [5.02, 0.591, 5.948]], "Te": [[6.988, 5.479, 1.776], [5.37, 3.515, 4.497], [6.384, 9.892, 11.297], [8.854, 9.238, 2.533], [4.946, 7.272, 7.395], [11.216, 1.043, 2.495], [3.025, 10.89, 9.375], [2.302, 10.332, 3.928], [7.962, 6.625, 9.595], [1.308, 7.746, 8.459], [7.635, 1.261, 1.148], [3.52, 8.691, 1.057], [10.492, 8.505, 5.655], [3.204, 1.878, 2.401], [4.052, 5.169, 9.778], [0.216, 3.989, 5.943], [9.404, 2.615, 9.269]], "Zr": [[2.063, 6.709, 4.757], [7.982, 5.921, 6.549], [6.815, 1.14, 6.959], [5.874, 11.182, 4.099], [5.125, 7.582, 4.078], [1.596, 2.429, 8.77], [10.913, 6.345, 2.55]]}}, "structure_relaxed_by_dft": {"cubic_cell_side_angstrom": 11.47, "positions_angstrom": {"Nb": [[0.358, 0.099, 11.071], [9.08, 10.455, 9.435], [3.2, 1.336, 6.04], [9.396, 1.046, 5.299], [3.19, 5.362, 1.903], [0.176, 3.602, 0.639], [5.503, 1.813, 10.342], [9.286, 3.891, 3.685]], "O": [[7.642, 0.111, 5.304], [2.093, 10.423, 11.032], [2.383, 1.332, 4.061], [10.269, 8.143, 1.852], [5.058, 8.272, 2.078], [5.025, 3.658, 10.409], [5.092, 5.132, 1.542], [1.024, 11.349, 1.538], [8.485, 4.562, 5.262], [1.902, 9.484, 8.268], [1.428, 2.52, 6.592], [6.746, 6.584, 3.32], [2.208, 4.318, 0.715], [0.994, 7.458, 6.633], [8.869, 1.812, 6.913], [3.792, 7.311, 5.948], [3.96, 10.936, 3.14], [1.811, 4.858, 5.37], [9.083, 8.713, 4.366], [3.096, 1.19, 7.86], [7.35, 7.46, 8.049], [7.071, 11.295, 2.524], [6.356, 6.232, 10.377], [10.666, 11.284, 5.447], [10.554, 1.213, 0.785], [7.697, 9.098, 10.216], [8.797, 1.99, 3.677], [5.787, 11.173, 10.09], [3.09, 6.934, 0.657], [9.917, 9.351, 8.355], [7.893, 11.304, 8.316], [5.727, 1.255, 0.838], [7.458, 2.109, 10.76], [10.7, 10.188, 10.844], [5.826, 1.886, 8.522], [7.276, 3.862, 2.755], [6.166, 6.657, 5.952], [10.076, 3.587, 10.875], [1.564, 6.144, 2.801], [3.598, 1.218, 10.344], [10.113, 0.829, 9.71], [3.959, 3.039, 5.716], [6.613, 2.8, 5.777], [0.176, 7.74, 4.27], [2.719, 4.099, 9.028], [11.164, 3.034, 8.464], [3.034, 6.973, 8.581], [3.375, 3.681, 3.054], [10.489, 3.284, 2.152], [8.1, 11.156, 0.122], [2.974, 8.588, 3.958], [9.1, 5.546, 2.551], [10.907, 5.027, 4.216], [11.361, 5.44, 0.787], [9.969, 10.814, 2.747], [5.153, 1.875, 3.557], [8.351, 5.142, 8.396], [9.709, 7.009, 6.269], [4.991, 5.433, 8.041], [5.807, 9.39, 4.722], [1.254, 2.414, 2.028], [10.714, 2.715, 4.933], [4.496, 9.013, 10.934], [2.695, 10.865, 5.725], [0.934, 2.293, 10.789], [1.269, 0.353, 9.239], [3.81, 6.124, 3.698], [5.045, 0.584, 5.985]], "Te": [[7.006, 5.501, 1.81], [5.406, 3.511, 4.552], [6.414, 9.978, 11.36], [8.954, 9.299, 2.533], [4.971, 7.281, 7.421], [11.287, 1.04, 2.523], [3.032, 10.964, 9.452], [2.337, 10.378, 3.945], [7.979, 6.648, 9.635], [1.324, 7.763, 8.48], [7.623, 1.274, 1.169], [3.532, 8.712, 1.071], [10.582, 8.552, 5.655], [3.201, 1.922, 2.432], [4.079, 5.18, 9.79], [0.242, 4.008, 5.985], [9.507, 2.639, 9.335]], "Zr": [[2.087, 6.743, 4.78], [8.038, 5.982, 6.574], [6.863, 1.136, 7.01], [5.903, 11.247, 4.128], [5.166, 7.633, 4.101], [1.619, 2.422, 8.837], [10.983, 6.367, 2.563]]}}, "run_times": ["melt and quench on the learned potential PET-MAD-S 1.6 (with VASP's single points, to correct its pressure), 6 runs (100 atoms): 8,429 to 11,486 s each on 4 vCPUs (AMD EPYC).", "r²SCAN+rVV10 relaxation in VASP, 6 runs (100 atoms): 246 to 1,043 s each on 16 vCPUs (AMD EPYC, Intel Xeon).", "r²SCAN response to a field in VASP, 4 runs (100 atoms): 1,514 to 2,076 s each on 16 vCPUs (AMD EPYC, Intel Xeon).", "r²SCAN+rVV10 force constants in VASP, 4 runs (100 atoms): 425 to 1,130 s each on 16 vCPUs (AMD EPYC, Intel Xeon).", "r²SCAN+rVV10 elastic constants in VASP, 6 runs (100 atoms): 488 to 953 s each on 16 vCPUs (AMD EPYC, Intel Xeon).", "HSE06 levels in VASP, 4 runs (100 atoms): 232 to 320 s each on 16 vCPUs (AMD EPYC, Intel Xeon).", "r²SCAN optical spectrum in VASP, 4 runs (100 atoms): 474 to 835 s each on 16 vCPUs (AMD EPYC, Intel Xeon)."]}